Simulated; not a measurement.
{"formula": "Ba2ScSbO6", "space_group": "Fm-3m", "property": "band gap under pressure", "method": {"name": "r²SCAN, from cells of slightly less and more volume with the shape and atoms relaxed, at 0 K", "program": "dft", "known_error": "In our tests of r²SCAN on nine mostly stiff crystals without moments, the gap's dE/d ln V was on average 1.0 eV from the measured one and its dE/dP 7 meV per GPa, though a soft crystal's error per GPa can be many times that."}, "notes": ["The slopes leave out spin–orbit coupling, which can change them.", "The remaining notes are on the crystal's structure and ground state.", "The gap in r²SCAN is typically 20 to 30% too narrow, by our tests."], "values": {"gap_slope_with_pressure_meV_per_GPa": 59.6, "gap_slope_with_log_volume_eV": -9.17, "least_direct_gap_slope_with_log_volume_eV": -9.21, "hydrostatic_bulk_modulus_GPa": 154}, "structure": {"cell": {"a": 8.222}, "sites": [["Ba", "8c", 0.25, 0.25, 0.25], ["Sc", "4a", 0, 0, 0], ["Sb", "4b", 0.5, 0.5, 0.5], ["O", "24e", 0.257, 0, 0]], "relaxed_in": "r²SCAN", "starting_structure": "a calculated one from the Materials Cloud three-dimensional crystals database, as copied in the data set Massive Atomic Diversity"}, "ground_state": {"method": "r²SCAN", "program": "dft", "energy_above_hull_meV_per_atom": 0, "band_gap_eV": 4.19, "band_gap_with_spin_orbit_eV": 4.19, "magnetic_order": "none"}, "notes_on_the_results": {"notes": ["With 2% less and more volume (steps of 0.02 in ln V), and the shape and atoms relaxed, the pressure changes by +3.22 and −2.94 GPa, which is a bulk modulus of 154 GPa.", "The r²SCAN gap changes by +186 meV when squeezed and by −181 meV when stretched, so dE/d ln V is −9.17 eV and dE/dP is 59.6 meV per GPa.", "The least direct gap changes by +187 meV when squeezed and by −182 meV when stretched, so its dE/d ln V is −9.21 eV and its dE/dP is 59.9 meV per GPa."]}, "run_times": {"this_property": ["r²SCAN relaxation in a fixed cell, 3 runs (10 atoms, 7×7×7 k-mesh): from 14 s (2 steps) to 20 s (3 steps) on 4 vCPUs (AMD EPYC), summing to 53 s.", "r²SCAN single point with band energies, 3 runs (10 atoms, 4×4×4 k-mesh, bands at 23 k-points): 6 to 8 s each on 4 vCPUs (AMD EPYC), summing to 21 s.", "Together these used 4.9 vCPU-minutes."]}}